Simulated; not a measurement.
{"formula": "K2AgSb3O9", "space_group": "Pn-3", "property": "point defect", "of": {"defect": "Cr on Sb's site"}, "method": {"name": "r²SCAN supercell at one k-point, searched from several starting structures in PBEsol, relaxed in VASP, given its energies by single points in our DFT code, corrected for its size, and set against HSE06's band edges", "program": "VASP 6.6.1 for the supercells' structures, with our DFT code for their energies, our DFT code for the band edges and the permittivity, and pydefect 0.10.1 for the correction", "known_error": "Twenty-nine levels of Ti to Cu, nearly all in tetrahedral semiconductors, were 0.2 eV from measured ones on average, but both in gaps of over 3.5 eV were 0.8 too high; formation energies were 0.5 eV off for Schottky and Frenkel pairs, nearly all in halides, and a like calculation of neutral oxygen vacancies was 0.8 eV off. All those tests but the oxygen vacancies' had VASP's energies for the supercells, and not our DFT code's. The cells weren't relaxed again in our DFT code, which would usually change the energies only slightly. A capture's relaxation and emission peak are more sensitive to that."}, "notes": ["O₂ is taken as no richer than at 1000 K and 1 bar, and all else is at 0 K.", "The remaining notes are on the crystal's structure and ground state.", "r²SCAN puts Cu's and Ag's filled d levels too high, so such a compound's gap is typically 0.8 to 1.5 eV too narrow, and can close.", "With spin–orbit coupling a gap in r²SCAN is usually too narrow, so it needn't be nearer the real one than the gap without."], "caution": "Some of these results are doubtful; see the notes after them.", "values": {"host_band_gap_eV": 2.92, "stable_charges": [1, 0, -1, -2], "transition_levels": [{"charges": "+1/0", "above_valence_band_eV": 0.89, "below_conduction_band_eV": 2.03}, {"charges": "0/-1", "above_valence_band_eV": 1.62, "below_conduction_band_eV": 1.29}, {"charges": "-1/-2", "above_valence_band_eV": 2.64, "below_conduction_band_eV": 0.27}], "formation_energy_with_fermi_level_at_valence_band_top_eV": {"+1": 1.52, "0": 2.41, "-1": 4.03, "-2": 6.67}, "formation_energy_with_fermi_level_in_mid_gap_eV": 2.41, "growth_for_these_energies": {"favours_the_defect": "most", "chemical_potentials_from_elements_at_0_K_eV": {"Cr": -4.82, "Sb": -2.51}, "in_equilibrium_with": ["elemental Ag", "O₂ gas at 1000 K and 1 bar", "solid KSbO₃ from the Materials Project", "solid CrSbO₄ (structure by analogy)"]}, "unpaired_electrons": {"+1": 0, "0": 1, "-1": 2, "-2": 3}, "capture_of_a_carrier": {"charge_before": -1, "captures": "hole", "zero_phonon_line_eV": 1.62, "relaxation_energy_eV": null, "mean_phonon_energy_meV": null, "huang_rhys_factor": null, "classical_barrier_to_nonradiative_capture_eV": null, "emission_peak_if_radiative_eV": null, "emission_width_at_300_K_eV": null}}, "structure": {"origin_choice": 2, "cell": {"a": 9.528}, "sites": [["K", "8e", 0.3976, 0.3976, 0.3976], ["Ag", "4b", 0, 0, 0], ["Sb", "12g", 0.0912, 0.75, 0.25], ["O", "12f", 0.612, 0.25, 0.25], ["O", "24h", 0.0393, 0.0897, 0.7506]], "relaxed_in": "r²SCAN", "starting_structure": "a guess, made by putting other elements into another crystal's structure, and relaxing or resizing it with learned potentials"}, "ground_state": {"method": "r²SCAN", "program": "our DFT code", "energy_above_hull_meV_per_atom": 0, "magnetic_order": "none"}, "notes_on_the_results": {"notes": ["Charges from +1 to −3 were calculated, in a supercell of 60 atoms whose images lie 9.5 Å apart. There, at one mean-value k-point, away from Γ, VASP relaxed 26 defect structures with PBEsol, and then, with r²SCAN, the best at each charge that the defect held. A relaxation stops, often at its first step in the second functional, once it is predicted to gain under 4 meV more in the first or 8 meV in the second, and that gain is counted. One that runs out of steps may have up to 50 meV left. The size correction (after Kumagai and Oba) uses a static permittivity of 9.4.", "Aligned by the mean electrostatic potential, HSE06's valence-band top lies 0.93 eV below r²SCAN's, and its conduction-band bottom 0.31 eV above r²SCAN's, whose gap is 1.67 eV with the supercell's settings. These values leave out spin–orbit coupling, which narrows the ground state's gap by 0.10 eV. Unless it is said below, a deep level stays put while those edges move, so its depth changes by that edge's shift.", "The formation energies and levels are from single points in our DFT code with r²SCAN, at the same k-point, on the structures that VASP relaxed: the perfect cell's and the defect's at charges of +1, 0, −1, −2 and −3. The elements' energies are our DFT code's too, as the chemical potentials are. The structures, the spins, the orbitals that decide which states count and the relaxation that follows a capture are VASP's. So are r²SCAN's own gap and band edges above, and the energy by which the perfect crystal traps a carrier, which therefore compares only roughly with the energies here.", "At a charge of +1, it has 6 O at 1.76 to 1.94 Å, where Sb had 6 O at 1.97 to 2.01 Å. At a charge of 0, with one unpaired electron and 73% of the atoms' spin on one Cr, it has 6 O at 1.87 to 1.93 Å, where Sb had 6 O at 1.97 to 2.01 Å. At a charge of −1, with two unpaired electrons and 90% of the atoms' spin on one Cr, it has 6 O at 1.90 to 1.97 Å, where Sb had 6 O at 1.97 to 2.01 Å. At a charge of −2, with three unpaired electrons and 95% of the atoms' spin on one Cr, it has 6 O at 2.00 Å, where Sb had 6 O at 1.97 to 2.01 Å.", "At a charge of −1 the defect can capture a hole from the valence-band top, which frees 1.62 eV. The energy that the atoms then give to phonons is uncertain, since before they move the captured carrier may lie partly in a band, so it isn't given, and nor is what follows from it. Any error in HSE06's gap passes into these energies. Transitions within Cr's own d or f shells weren't calculated. The hole is taken from its band's edge, though by this method it first traps itself in this crystal, by 0.88 eV, which would lower the zero-phonon line by as much.", "Where Cr has a partly filled d or f shell, its levels are less sure, since r²SCAN misplaces such a shell. That near the conduction-band bottom, and at so high a charge, (−1/−2) may not lie in the gap at all, given the error of the correction for the cell's size.", "With the Fermi level at the valence-band top, the formation energy is 13.63 eV at a charge of −3. By these runs that charge is never stable, and in a larger cell the defect may not keep it.", "The level (+1/0) lies inside r²SCAN's own valence band, and would leave the gap if it moved with that edge to HSE06's. The level (−1/−2) lies inside r²SCAN's own conduction band, and would leave the gap if it moved with that edge to HSE06's. By this method, the last hole at a charge of +1 is bound hardly more deeply, if at all, than one that traps itself in the perfect crystal, which gains 0.88 eV with its self-interaction avoided. So it may belong or pass to the host, and that charge may not be stable. Only the nearest neighbours are listed, so longer bonds may be left out. HSE06 often makes so wide a gap too narrow, by a few tenths of an eV or, in the widest, by over 2 eV, so levels may lie further from one edge or both than is given, and one just inside the true gap may be missed. The edges' error also passes into the formation energies of charged states, and of those with a shallow or localised carrier.", "The remaining notes are on the crystal's structure and ground state.", "The ground state's band edges weren't searched for again with spin–orbit coupling, so its gap with that may be too wide."]}, "run_times": {"this_property": ["Our DFT code, r²SCAN single point (60 atoms, 3×3×3 k-mesh): 11 s on 16 vCPUs (Intel Xeon).", "Our DFT code, HSE06 single point (60 atoms, 2×2×2 k-mesh): 3.0 min on 32 vCPUs (Intel Xeon).", "Our DFT code, r²SCAN single point with band energies (60 atoms, 3×3×3 k-mesh, bands at 4 k-points): 13 s on 16 vCPUs (Intel Xeon).", "Our DFT code, r²SCAN DFPT Γ-point phonons, permittivity and Born charges with their ground state (60 atoms, 3×3×3 k-mesh, further k-points of its own for the field's response): 6.6 min on 16 vCPUs (Intel Xeon).", "pydefect, finite-size charge corrections, 30 runs: 2 to 3 s each on 4 vCPUs, summing to 68 s.", "Our DFT code, r²SCAN single point, 6 runs (60 atoms, 1 k-point): from 13 s to 82 s (spin-polarised) on 4 vCPUs (Intel Xeon), summing to 6.3 min.", "Its runs, timed or not, include those on the perfect crystal, and any on an element, but not those behind its hull of competing phases."]}}